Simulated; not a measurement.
{"formula": "Cu3Sn4O12", "space_group": "Im-3", "property": "magnetic moments under pressure", "method": {"name": "r²SCAN, from cells of slightly less and more volume with the shape and atoms relaxed, at 0 K", "program": "dft", "known_error": "In our tests of r²SCAN on three strongly magnetic metals, the net moment's fall with pressure was within 12% of the measured one in two of them, but three times too small in YFe₂, and in 29 crystals whose d ln m/d ln V was 1 or more, another meta-GGA found no magnetic order in half, and typically differed by a factor of two in the rest."}, "notes": ["The values leave out spin–orbit coupling.", "The remaining notes are on the crystal's structure and ground state.", "Without a U, r²SCAN can turn an insulating oxide or halide with moments into a metal.", "r²SCAN can give a metal moments that are too large, or that the real one lacks, and can choose the wrong order."], "caution": "Some of these results are doubtful; see the notes after them.", "values": {"log_moment_slope_with_log_volume": 0.04, "hydrostatic_bulk_modulus_GPa": 204}, "structure": {"cell": {"a": 7.586}, "sites": [["Cu", "6b", 0, 0.5, 0.5], ["Sn", "8c", 0.25, 0.25, 0.25], ["O", "24g", 0, 0.1726, 0.3235]], "relaxed_in": "r²SCAN", "starting_structure": "a calculated one from the Materials Project"}, "ground_state": {"method": "r²SCAN", "program": "dft", "energy_above_hull_meV_per_atom": 69, "magnetic_order": "ferromagnetic", "kind_of_order_is_decided_in_this_method": false}, "notes_on_the_results": {"notes": ["With 2% less and more volume (steps of 0.02 in ln V), and the shape and atoms relaxed, in the same magnetic order, the pressure changes by +4.26 and −3.88 GPa, which is a bulk modulus of 204 GPa.", "The integral of the spin density's size, which is 0.06 μB per atom, changes by −0.07% when squeezed and by +0.07% when stretched, so d ln m/d ln V is 0.04. The net moment doesn't change.", "Its elastic constants didn't settle whether the structure is mechanically stable, and these results are for it with its symmetry kept.", "The remaining notes are on the crystal's structure and ground state.", "The magnetic order is undecided, since the lowest states are too close to rank with confidence."]}, "run_times": {"this_property": ["r²SCAN relaxation in a fixed cell, 3 runs (19 atoms, 8×8×8 k-mesh, spin-polarised): from 15 s (1 step) to 27 s (3 steps) on 16 vCPUs (AMD EPYC), summing to 63 s."]}}